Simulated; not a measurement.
{"material": "amorphous SiO₂/largely crystalline HfO₂ with an oxide layer of 75% Zr and 25% Ca", "family": "dipole layers between amorphous silica and largely crystalline hafnia", "design": {"dopant": "Zr", "codopant": "Ca", "share": 25}, "added_cations_1e14_per_cm2": {"Ca": 1.81, "Zr": 5.44}, "method": "Learned potentials made this structure. NEP89 quenched the two films, and PET-MAD relaxed them, and then, with every mass set to 25 u, melted the middle of the stack at 5000 K, held it at 3200 K for 4.5 ps, cooled it to 1400 K in 9 ps and then to 100 K, and relaxed it. r²SCAN at 500 eV (PAW, Γ point, dipole correction) then relaxed it for up to 12 steps, towards 0.12 eV/Å. Atoms tagged 0 stayed where the potentials put them, and those tagged 2 moved as one body. The undoped stacks' and crystalline oxides' values were calculated beforehand in the DFT code, with the same PAW files. A threshold shift is the vacuum step of a blank, which is the same stack with a layer of HfO₂, less this stack's.", "check_against_measurements": "This method missed its check: for six elements, differences between mean shifts were 0.32 V off, where 0.25 was allowed and predicting no change gives 0.44. That supports a large change's direction, and not its size. The other quantities are unchecked. No measured shift was compared for Ca. No measured shift was compared for Zr.", "limits": "There is no silicon channel, gate metal or fixed charge, and the layer was put at the interface by hand. The potentials have no explicit long-range electrostatics. PET-MAD's energies favour large dipoles more than r²SCAN's do, so it probably exaggerates differences between layers. The slab's free faces can set its gap. The melt's height is fixed by an assumed volume for each oxide, which the added thickness mostly repeats.", "note": "This is one small glass. Its step scatters from glass to glass by 0.6 to 1.2 V, depending on the layer, so only the mean of many is a prediction. A state's shares are as the DFT code divides it among the atoms, and another division would give other shares.", "zero_of_the_shifts": "The blank only adds HfO₂ to HfO₂, which should shift nothing, yet its vacuum step lies 0.26 ± 0.05 V from that of the stack with no layer, for an unknown cause. So the zero of these shifts is unsure by about that much, and those from the blank were mostly more negative than the measured ones.", "threshold_shift_of_all_cells_V": {"mean": -0.308, "standard_error": 0.065, "cells": 126, "mean_from_the_stack_with_no_layer": -0.053}, "r2SCAN": {"vacuum_step_hafnia_less_silica_eV": -0.641, "slab_gap_eV": 4.176, "highest_filled_state_shares": {"Si": 0.0, "O": 0.94, "Hf": 0.02, "Zr": 0.03, "Ca": 0.01}, "lowest_empty_state_shares": {"Si": 0.02, "O": 0.44, "Hf": 0.07, "Zr": 0.46, "Ca": 0.02}, "threshold_shift_V": -0.903, "largest_force_left_eV_per_angstrom": 0.567, "dopants": {"Ca": {"effective_coordination_number": 5.02, "oxygen_bond_angstrom": 2.373, "share_of_its_oxygens_on_Si": 0.18, "share_of_its_oxygens_on_Hf": 0.27}, "Zr": {"effective_coordination_number": 5.04, "oxygen_bond_angstrom": 2.072, "share_of_its_oxygens_on_Si": 0.19, "share_of_its_oxygens_on_Hf": 0.43}}, "Si_O_Si_bridges": 46, "oxygens_on_one_Si": 4, "O_O_bonds": 0}, "structure_from_the_learned_potentials": {"cell_angstrom": [10.5, 10.5, 29.0], "elements": "Si O Si Si Si O O O O Si O O Si O O O O O Si O O Si O O Si Si O Si O Si O O O O Si O O Si O Si O O O Si Si O Si Si Si O Si O O O Si O O O O O O O O Si O O O O O Si O O Hf O Hf O O O O O O Hf O O O Hf Hf O Hf O O Hf Hf Hf O O Hf O Hf O O Hf Hf Hf O Hf O O O Hf O O Hf Hf Hf O O O O O O Hf O O Hf O O O O O O O O O O Hf O O Hf Hf O O O O O O O Zr O O O Ca O Zr O O Ca Zr O O O Zr Zr O Zr O", "tags": "0000100111000100000111001101100111011011100001101100001110011011110010002212121222122121222221112111211221222211221221211221112222211111121111111111111111111111111111", "positions_angstrom": [[8.664, 9.329, 6.232], [10.185, 8.838, 6.171], [7.684, 6.596, 6.085], [7.259, 2.282, 8.511], [8.839, 8.531, 11.132], [2.057, 10.131, 6.153], [5.978, 1.662, 7.717], [2.574, 5.62, 11.332], [4.212, 7.58, 11.95], [2.805, 2.36, 9.101], [9.453, 3.037, 5.238], [3.985, 9.291, 7.628], [4.941, 5.082, 6.258], [10.251, 0.249, 9.462], [10.035, 4.465, 7.487], [1.264, 8.725, 8.217], [8.048, 9.364, 7.752], [1.68, 3.224, 8.285], [7.469, 8.053, 8.552], [1.332, 0.99, 12.746], [3.539, 7.331, 9.458], [2.325, 0.465, 11.544], [6.226, 5.941, 5.742], [8.746, 0.332, 5.622], [5.236, 4.408, 9.213], [3.841, 6.48, 10.818], [8.416, 2.32, 7.396], [9.149, 0.859, 10.535], [4.116, 3.253, 9.346], [5.539, 1.998, 6.172], [4.389, 0.881, 5.901], [0.144, 6.0, 12.346], [10.244, 8.261, 10.345], [7.858, 1.435, 9.755], [3.386, 0.126, 6.943], [2.485, 1.767, 10.588], [0.491, 4.871, 9.956], [2.026, 5.938, 6.106], [8.736, 10.108, 11.491], [4.694, 9.156, 11.856], [6.708, 3.704, 9.126], [6.88, 1.986, 5.249], [7.811, 8.13, 5.484], [4.512, 8.522, 8.93], [0.859, 4.606, 8.401], [9.753, 2.009, 11.515], [0.297, 2.294, 12.736], [1.22, 8.806, 6.595], [1.071, 5.044, 11.46], [5.057, 5.422, 10.485], [9.922, 4.499, 5.858], [8.8, 5.603, 5.463], [1.813, 5.718, 7.707], [5.887, 7.891, 8.411], [9.353, 6.477, 13.219], [1.175, 3.644, 12.322], [5.899, 9.321, 12.883], [4.932, 5.23, 7.862], [3.539, 5.602, 5.64], [1.84, 9.737, 10.61], [1.438, 8.834, 16.344], [0.9, 5.006, 5.342], [4.842, 9.465, 10.245], [0.654, 9.369, 9.58], [7.688, 8.118, 10.106], [8.548, 7.575, 12.358], [4.967, 3.49, 5.948], [1.839, 7.519, 5.853], [9.815, 7.34, 14.488], [8.409, 1.913, 5.825], [7.998, 6.759, 7.7], [3.024, 1.074, 8.186], [6.29, 5.26, 22.236], [7.402, 3.51, 21.945], [4.645, 10.488, 19.619], [10.124, 0.007, 21.748], [4.129, 8.637, 15.689], [7.733, 1.76, 23.759], [4.759, 4.23, 14.897], [4.924, 1.757, 23.711], [10.122, 3.502, 21.744], [3.626, 0.007, 23.334], [3.162, 7.172, 17.989], [2.154, 0.006, 21.942], [7.404, 0.012, 21.946], [2.004, 8.909, 18.316], [1.039, 1.757, 22.225], [6.028, 5.284, 20.05], [1.04, 8.757, 22.227], [2.482, 8.758, 23.757], [2.481, 1.76, 23.75], [8.878, 3.507, 23.332], [1.04, 5.256, 22.226], [10.04, 3.487, 19.588], [2.813, 2.126, 15.55], [8.772, 5.107, 19.549], [6.291, 8.761, 22.234], [5.654, 6.702, 17.837], [9.792, 7.027, 19.618], [7.239, 8.969, 16.254], [4.874, 0.01, 21.751], [4.61, 7.031, 19.579], [2.016, 5.342, 18.382], [8.878, 0.009, 23.334], [7.735, 5.258, 23.762], [2.186, 1.719, 18.531], [10.176, 1.758, 23.704], [4.925, 5.258, 23.71], [2.153, 7.007, 21.944], [6.288, 1.76, 22.235], [8.591, 0.114, 18.073], [2.368, 6.558, 14.83], [3.627, 7.006, 23.336], [3.624, 3.507, 23.334], [9.926, 0.044, 19.652], [10.121, 7.006, 21.744], [4.924, 8.757, 23.707], [0.604, 6.893, 18.007], [2.481, 5.257, 23.756], [3.299, 0.016, 17.985], [8.778, 1.838, 19.978], [8.88, 7.007, 23.335], [7.734, 8.763, 23.761], [0.806, 1.786, 20.131], [4.811, 3.458, 19.608], [3.534, 5.152, 19.665], [4.873, 7.007, 21.751], [10.176, 5.255, 23.701], [4.873, 3.507, 21.752], [2.153, 3.509, 21.939], [10.176, 8.752, 23.703], [8.321, 7.146, 18.179], [0.775, 8.717, 19.996], [6.028, 8.677, 19.913], [3.499, 1.71, 20.051], [7.381, 8.98, 18.247], [0.722, 5.286, 20.106], [7.402, 7.011, 21.951], [7.431, 1.755, 18.514], [7.219, 5.422, 18.232], [3.509, 8.787, 19.846], [8.789, 8.845, 19.864], [6.076, 1.819, 20.116], [2.998, 4.976, 16.729], [0.826, 0.176, 18.213], [8.998, 2.984, 17.665], [3.914, 2.762, 17.888], [4.676, 2.483, 15.983], [6.068, 0.199, 18.184], [3.554, 10.277, 12.378], [7.794, 5.208, 16.292], [2.063, 4.149, 14.814], [8.398, 5.218, 13.555], [0.702, 7.026, 15.805], [1.132, 3.484, 18.242], [6.316, 3.484, 18.085], [2.767, 10.394, 15.212], [6.668, 4.979, 14.634], [7.278, 3.052, 15.101], [5.12, 0.647, 15.281], [5.782, 6.798, 14.865], [5.856, 9.237, 14.948], [9.149, 3.594, 15.733], [10.267, 2.574, 14.226], [4.079, 6.615, 16.0], [0.153, 4.964, 15.828]]}, "structure_after_r2SCAN": {"cell_angstrom": [10.5, 10.5, 29.0], "elements": "Si O Si Si Si O O O O Si O O Si O O O O O Si O O Si O O Si Si O Si O Si O O O O Si O O Si O Si O O O Si Si O Si Si Si O Si O O O Si O O O O O O O O Si O O O O O Si O O Hf O Hf O O O O O O Hf O O O Hf Hf O Hf O O Hf Hf Hf O O Hf O Hf O O Hf Hf Hf O Hf O O O Hf O O Hf Hf Hf O O O O O O Hf O O Hf O O O O O O O O O O Hf O O Hf Hf O O O O O O O Zr O O O Ca O Zr O O Ca Zr O O O Zr Zr O Zr O", "tags": "0000100111000100000111001101100111011011100001101100001110011011110010002212121222122121222221112111211221222211221221211221112222211111121111111111111111111111111111", "positions_angstrom": [[8.664, 9.329, 6.232], [10.185, 8.838, 6.171], [7.684, 6.596, 6.085], [7.259, 2.282, 8.511], [8.868, 8.536, 11.129], [2.057, 10.131, 6.153], [5.978, 1.662, 7.717], [2.724, 5.553, 11.335], [4.36, 7.62, 11.892], [2.823, 2.37, 9.089], [9.453, 3.037, 5.238], [3.985, 9.291, 7.628], [4.941, 5.082, 6.258], [10.251, 0.238, 9.374], [10.035, 4.465, 7.487], [1.264, 8.725, 8.217], [8.048, 9.364, 7.752], [1.68, 3.224, 8.285], [7.469, 8.053, 8.552], [1.372, 1.031, 12.699], [3.551, 7.325, 9.46], [2.356, 0.473, 11.519], [6.226, 5.941, 5.742], [8.746, 0.332, 5.622], [5.263, 4.411, 9.202], [3.932, 6.496, 10.812], [8.416, 2.32, 7.396], [9.174, 0.856, 10.459], [4.134, 3.265, 9.329], [5.539, 1.998, 6.172], [4.389, 0.881, 5.901], [0.377, 6.176, 12.241], [10.248, 8.262, 10.306], [7.843, 1.414, 9.737], [3.386, 0.126, 6.943], [2.535, 1.781, 10.577], [0.535, 4.918, 9.944], [2.026, 5.938, 6.106], [8.786, 10.125, 11.444], [4.778, 9.216, 11.789], [6.733, 3.71, 9.11], [6.88, 1.986, 5.249], [7.811, 8.13, 5.484], [4.512, 8.522, 8.93], [0.859, 4.606, 8.401], [9.845, 2.035, 11.341], [0.318, 2.308, 12.62], [1.22, 8.806, 6.595], [1.174, 5.084, 11.417], [5.143, 5.44, 10.46], [9.922, 4.499, 5.858], [8.8, 5.603, 5.463], [1.813, 5.718, 7.707], [5.887, 7.891, 8.411], [9.659, 6.601, 13.227], [1.193, 3.68, 12.267], [6.061, 9.483, 12.675], [4.932, 5.23, 7.862], [3.539, 5.602, 5.64], [1.837, 9.758, 10.595], [1.946, 8.954, 16.13], [0.9, 5.006, 5.342], [4.827, 9.53, 10.178], [0.654, 9.374, 9.564], [7.708, 8.09, 10.115], [8.694, 7.631, 12.417], [4.967, 3.49, 5.948], [1.839, 7.519, 5.853], [10.222, 7.454, 14.449], [8.409, 1.913, 5.825], [7.998, 6.759, 7.7], [3.024, 1.074, 8.186], [6.827, 5.551, 21.962], [7.939, 3.801, 21.672], [5.176, 10.791, 19.345], [10.66, 0.299, 21.474], [4.584, 8.932, 15.594], [8.27, 2.052, 23.486], [4.981, 4.779, 14.936], [5.461, 2.048, 23.438], [10.659, 3.794, 21.47], [4.163, 0.298, 23.061], [3.615, 7.42, 17.841], [2.691, 0.298, 21.669], [7.941, 0.303, 21.672], [2.55, 9.238, 18.045], [1.576, 2.048, 21.951], [6.546, 5.577, 19.797], [1.577, 9.048, 21.953], [3.019, 9.049, 23.483], [3.018, 2.051, 23.477], [9.415, 3.798, 23.059], [1.577, 5.547, 21.952], [10.507, 3.772, 19.333], [3.393, 2.43, 15.108], [9.259, 5.379, 19.313], [6.828, 9.052, 21.96], [6.052, 6.851, 17.549], [10.249, 7.305, 19.357], [7.721, 9.208, 16.009], [5.411, 0.301, 21.478], [5.12, 7.311, 19.318], [2.458, 5.639, 18.242], [9.414, 0.301, 23.06], [8.272, 5.55, 23.488], [2.677, 2.051, 18.26], [10.713, 2.049, 23.43], [5.462, 5.55, 23.436], [2.69, 7.298, 21.67], [6.825, 2.052, 21.961], [9.117, 0.427, 17.797], [2.881, 6.986, 14.338], [4.164, 7.298, 23.062], [4.161, 3.798, 23.061], [10.464, 0.333, 19.363], [10.658, 7.297, 21.47], [5.461, 9.048, 23.433], [0.977, 7.04, 17.749], [3.018, 5.548, 23.482], [3.819, 0.363, 17.699], [9.302, 2.121, 19.71], [9.417, 7.299, 23.061], [8.271, 9.055, 23.487], [1.334, 2.063, 19.858], [5.297, 3.749, 19.34], [4.052, 5.423, 19.44], [5.41, 7.299, 21.477], [10.713, 5.547, 23.427], [5.41, 3.799, 21.478], [2.69, 3.8, 21.665], [10.713, 9.044, 23.429], [8.721, 7.415, 17.98], [1.304, 9.004, 19.688], [6.55, 8.964, 19.608], [4.041, 2.033, 19.736], [7.909, 9.3, 17.978], [1.199, 5.576, 19.876], [7.939, 7.302, 21.677], [7.943, 2.049, 18.256], [7.682, 5.682, 17.998], [4.044, 9.114, 19.573], [9.319, 9.154, 19.584], [6.598, 2.098, 19.85], [2.798, 5.601, 16.294], [1.346, 0.489, 17.897], [9.407, 3.331, 17.377], [4.279, 3.261, 17.561], [5.256, 2.76, 15.738], [6.574, 0.51, 17.892], [3.599, 10.292, 12.343], [8.15, 5.489, 16.031], [2.63, 4.395, 14.399], [8.769, 5.26, 13.503], [1.306, 7.098, 15.583], [1.575, 3.786, 18.0], [6.762, 3.74, 17.836], [3.225, 10.666, 15.0], [6.931, 5.323, 14.471], [7.208, 3.336, 14.974], [5.596, 0.874, 15.069], [6.155, 7.165, 14.588], [6.291, 9.469, 14.751], [9.456, 3.883, 15.395], [10.122, 2.504, 14.029], [4.417, 6.924, 15.725], [0.506, 5.017, 15.23]]}, "run_times": ["melt and quench of 2 cells with the learned potential PET-MAD, 64 runs (166 atoms): 1,982 to 6,646 s each on 4 vCPUs (AMD EPYC, Intel Xeon).", "r²SCAN relaxation, 126 runs (166 atoms): 110 to 870 s each on 16 vCPUs (AMD EPYC, Intel Xeon).", "HSE06 single point, 4 runs (166 atoms): 451 to 991 s each on 16 vCPUs (AMD EPYC, Intel Xeon)."]}